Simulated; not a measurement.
{"formula": "Hf3RuZn2", "space_group": "P4/mmm", "property": "Mössbauer parameters", "of": {"nucleus": "99Ru"}, "method": {"name": "r²SCAN", "program": "dft", "known_error": "In our tests its isomer shifts missed 11 measured ones by 0.06 mm/s on average, of a range of 1.9."}, "notes": ["The parameters are for atoms at rest. Velocities are for the γ ray of 89.4 keV. The coupling is eQVzz, for the excited level's tabulated quadrupole moment Q of +231 mb (Stone, IAEA, INDC(NDS)-0833, 2021).", "The isomer shift is against Ru metal, from the density at the nucleus by a straight line that is fitted to the measured shifts of 11 sites. Four of those are complex ions, which we calculated in salts of our own choice. We haven't compared this nucleus's calculated couplings with measured ones.", "Spin–orbit coupling is left out, which can move the gradients at and beside Hf. In our tests it moved some heavy elements' by next to nothing, and Bi's in Bi₂Se₃ by over half."], "values": {"sites": {"Ru": {"isomer_shift_mm_per_s": -0.01, "quadrupole_coupling_mm_per_s": -0.22, "Vzz_1e21_V_per_m2": -2.78, "asymmetry": 0, "Vzz_axis": "along c"}}}, "structure": {"cell": {"a": 3.25, "c": 9.874}, "sites": [["Hf", "1a", 0, 0, 0], ["Hf", "2g", 0, 0, 0.338], ["Ru", "1d", 0.5, 0.5, 0.5], ["Zn", "2h", 0.5, 0.5, 0.1672]], "relaxed_in": "r²SCAN", "starting_structure": "a calculated one from the Alexandria database"}, "ground_state": {"method": "r²SCAN", "program": "dft", "energy_above_hull_meV_per_atom": 23, "magnetic_order": "none"}, "notes_on_the_results": {"notes": ["By Löwdin's projections, Ru's d orbitals hold 7.39 electrons, and dxy + dx²−y² − (dxz + dyz)/2 − dz² is 0.00, with z along the axis of Vzz. These counts move charge from anions to cations, so they compare only between sites with like neighbours, and to about 0.03 electron. A positive imbalance makes Vzz more positive, but uneven p orbitals, which aren't counted, often outweigh it."]}, "run_times": {"this_property": ["r²SCAN single point with electric field gradients (6 atoms, 3,888 k-points): 19 s on 16 vCPUs (AMD EPYC).", "r²SCAN single point with electric field gradients (6 atoms, 1,800 k-points): 31 s on 4 vCPUs (AMD EPYC).", "r²SCAN single point (6 atoms, 864 k-points): 21 s on 4 vCPUs (AMD EPYC).", "Together these used 8.5 vCPU-minutes."]}}